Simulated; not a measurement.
{"series": "Core levels after adsorption of BMe3 on hydroxylated amorphous oxides", "what_changes": "the oxide", "about": "These values are gathered from the members' own records, and the series may have further members that aren't given here. A pair of members is compared in the methods that have both. The methods disagree on it if two put it in opposite orders, each by more than any stated margin, and it's otherwise too close to tell if one is within that margin. Signs are counted likewise. A percentage is null where the mean size is within the margin. Agreement between methods doesn't show that they're right.", "quantities": [{"quantity": "B 1s binding energy from the clean face's vacuum level, in eV", "methods_and_checks": ["Plane-wave PAW DFT in VASP 6.6.1, as the difference of total energies with and without a core hole, corrected on a surface for the hole's periodic images. Each functional takes the same structure, which r²SCAN+rVV10 in our DFT code relaxed, mostly from a learned potential's proposal. Each element's binding energies are tied to one measured line, so the functionals' agreement on their size shows little, and it's their changes between members that test them. The runs have a frozen core, and on our test molecules r²SCAN's 2p shifts of Al, Si, P and S were on average 6 to 7% larger than all-electron PySCF's, by up to 0.6 eV, and some metals' were off by as large a share or more. A small shift whose initial- and final-state parts nearly cancel can be off by a larger one. A member with unlike atoms of an element gives the sort that its note names. Unless the quantity names an element, that atom can be of another element from one member to the next, as the one that binds comes first. Outside metals each face has its own zero, its vacuum level, so a change of binding energy between faces includes that of their potentials, and spectra wouldn't show it as it stands. Members can differ in their site and coverage, and their own records have the known errors."], "members": [{"member": "amorphous Al₂O₃ with 7.2 OH per nm²", "note": "1s of B in BMe3, bonded to 3 C, and to O of the surface; its sort is unchecked against measurements", "r²SCAN": 193.83, "HSE06": 193.68, "PBEsol": 194.04}, {"member": "amorphous HfO₂ with 6.7 OH per nm²", "note": "1s of B in BMe3, bonded to 3 C, and to O of the surface; its sort is unchecked against measurements", "r²SCAN": 192.92, "HSE06": 192.79, "PBEsol": 193.13}], "agreement": {"margin": 0.1, "all methods": {"on_each_member's_sign": {"agree": 2, "disagree": 0}, "on_each_pair's_order": {"agree": 1, "disagree": 0}}, "HSE06 against r²SCAN": {"on_each_member's_sign": {"agree": 2, "disagree": 0}, "on_each_pair's_order": {"agree": 1, "disagree": 0}, "mean_difference": -0.14, "mean_absolute_difference_as_percent_of_the_mean_size": 0.1, "mean_absolute_difference_in_changes_between_members_as_percent_of_their_mean_size": 2.2}, "PBEsol against r²SCAN": {"on_each_member's_sign": {"agree": 2, "disagree": 0}, "on_each_pair's_order": {"agree": 1, "disagree": 0}, "mean_difference": 0.21, "mean_absolute_difference_as_percent_of_the_mean_size": 0.1, "mean_absolute_difference_in_changes_between_members_as_percent_of_their_mean_size": 0.0}}}, {"quantity": "shift from free BMe3's B bonded to 3 C, in eV", "methods_and_checks": ["Plane-wave PAW DFT in VASP 6.6.1, as the difference of total energies with and without a core hole, corrected on a surface for the hole's periodic images. Each functional takes the same structure, which r²SCAN+rVV10 in our DFT code relaxed, mostly from a learned potential's proposal. Each element's binding energies are tied to one measured line, so the functionals' agreement on their size shows little, and it's their changes between members that test them. The runs have a frozen core, and on our test molecules r²SCAN's 2p shifts of Al, Si, P and S were on average 6 to 7% larger than all-electron PySCF's, by up to 0.6 eV, and some metals' were off by as large a share or more. A small shift whose initial- and final-state parts nearly cancel can be off by a larger one. A member with unlike atoms of an element gives the sort that its note names. Unless the quantity names an element, that atom can be of another element from one member to the next, as the one that binds comes first. Outside metals each face has its own zero, its vacuum level, so a change of binding energy between faces includes that of their potentials, and spectra wouldn't show it as it stands. Members can differ in their site and coverage, and their own records have the known errors."], "members": [{"member": "amorphous Al₂O₃ with 7.2 OH per nm²", "note": "1s of B in BMe3, bonded to 3 C, and to O of the surface; counted from free BMe3's B bonded to 3 C; its sort is unchecked against measurements", "r²SCAN": -2.09, "HSE06": -2.16, "PBEsol": -2.12}, {"member": "amorphous HfO₂ with 6.7 OH per nm²", "note": "1s of B in BMe3, bonded to 3 C, and to O of the surface; counted from free BMe3's B bonded to 3 C; its sort is unchecked against measurements", "r²SCAN": -3.0, "HSE06": -3.06, "PBEsol": -3.03}], "agreement": {"margin": 0.1, "all methods": {"on_each_member's_sign": {"agree": 2, "disagree": 0}, "on_each_pair's_order": {"agree": 1, "disagree": 0}}, "HSE06 against r²SCAN": {"on_each_member's_sign": {"agree": 2, "disagree": 0}, "on_each_pair's_order": {"agree": 1, "disagree": 0}, "mean_difference": -0.065, "mean_absolute_difference_as_percent_of_the_mean_size": 2.6, "mean_absolute_difference_in_changes_between_members_as_percent_of_their_mean_size": 1.1}, "PBEsol against r²SCAN": {"on_each_member's_sign": {"agree": 2, "disagree": 0}, "on_each_pair's_order": {"agree": 1, "disagree": 0}, "mean_difference": -0.03, "mean_absolute_difference_as_percent_of_the_mean_size": 1.2, "mean_absolute_difference_in_changes_between_members_as_percent_of_their_mean_size": 0.0}}}, {"quantity": "C 1s binding energy from the clean face's vacuum level, in eV", "methods_and_checks": ["Plane-wave PAW DFT in VASP 6.6.1, as the difference of total energies with and without a core hole, corrected on a surface for the hole's periodic images. Each functional takes the same structure, which r²SCAN+rVV10 in our DFT code relaxed, mostly from a learned potential's proposal. Each element's binding energies are tied to one measured line, so the functionals' agreement on their size shows little, and it's their changes between members that test them. The runs have a frozen core, and on our test molecules r²SCAN's 2p shifts of Al, Si, P and S were on average 6 to 7% larger than all-electron PySCF's, by up to 0.6 eV, and some metals' were off by as large a share or more. A small shift whose initial- and final-state parts nearly cancel can be off by a larger one. A member with unlike atoms of an element gives the sort that its note names. Unless the quantity names an element, that atom can be of another element from one member to the next, as the one that binds comes first. Outside metals each face has its own zero, its vacuum level, so a change of binding energy between faces includes that of their potentials, and spectra wouldn't show it as it stands. Members can differ in their site and coverage, and their own records have the known errors."], "members": [{"member": "amorphous Al₂O₃ with 7.2 OH per nm²", "note": "1s of C in BMe3, bonded to 3 H and B; the mean of 1 at 288.11 and 2 at 288.25 in r²SCAN; its sort is unchecked against measurements", "r²SCAN": 288.2, "HSE06": 288.22, "PBEsol": 288.24}, {"member": "amorphous HfO₂ with 6.7 OH per nm²", "note": "1s of C in BMe3, bonded to 3 H and B; its sort is unchecked against measurements", "r²SCAN": 287.46, "HSE06": 287.49, "PBEsol": 287.5}], "agreement": {"margin": 0.1, "all methods": {"on_each_member's_sign": {"agree": 2, "disagree": 0}, "on_each_pair's_order": {"agree": 1, "disagree": 0}}, "HSE06 against r²SCAN": {"on_each_member's_sign": {"agree": 2, "disagree": 0}, "on_each_pair's_order": {"agree": 1, "disagree": 0}, "mean_difference": 0.025, "mean_absolute_difference_as_percent_of_the_mean_size": 0.0, "mean_absolute_difference_in_changes_between_members_as_percent_of_their_mean_size": 1.4}, "PBEsol against r²SCAN": {"on_each_member's_sign": {"agree": 2, "disagree": 0}, "on_each_pair's_order": {"agree": 1, "disagree": 0}, "mean_difference": 0.04, "mean_absolute_difference_as_percent_of_the_mean_size": 0.0, "mean_absolute_difference_in_changes_between_members_as_percent_of_their_mean_size": 0.0}}}, {"quantity": "shift from free BMe3's C bonded to 3 H and B, in eV", "methods_and_checks": ["Plane-wave PAW DFT in VASP 6.6.1, as the difference of total energies with and without a core hole, corrected on a surface for the hole's periodic images. Each functional takes the same structure, which r²SCAN+rVV10 in our DFT code relaxed, mostly from a learned potential's proposal. Each element's binding energies are tied to one measured line, so the functionals' agreement on their size shows little, and it's their changes between members that test them. The runs have a frozen core, and on our test molecules r²SCAN's 2p shifts of Al, Si, P and S were on average 6 to 7% larger than all-electron PySCF's, by up to 0.6 eV, and some metals' were off by as large a share or more. A small shift whose initial- and final-state parts nearly cancel can be off by a larger one. A member with unlike atoms of an element gives the sort that its note names. Unless the quantity names an element, that atom can be of another element from one member to the next, as the one that binds comes first. Outside metals each face has its own zero, its vacuum level, so a change of binding energy between faces includes that of their potentials, and spectra wouldn't show it as it stands. Members can differ in their site and coverage, and their own records have the known errors."], "members": [{"member": "amorphous Al₂O₃ with 7.2 OH per nm²", "note": "1s of C in BMe3, bonded to 3 H and B; the mean of 1 at -1.78 and 2 at -1.64 in r²SCAN; counted from free BMe3's C bonded to 3 H and B; its sort is unchecked against measurements", "r²SCAN": -1.69, "HSE06": -1.69, "PBEsol": -1.7}, {"member": "amorphous HfO₂ with 6.7 OH per nm²", "note": "1s of C in BMe3, bonded to 3 H and B; counted from free BMe3's C bonded to 3 H and B; its sort is unchecked against measurements", "r²SCAN": -2.43, "HSE06": -2.43, "PBEsol": -2.45}], "agreement": {"margin": 0.1, "all methods": {"on_each_member's_sign": {"agree": 2, "disagree": 0}, "on_each_pair's_order": {"agree": 1, "disagree": 0}}, "HSE06 against r²SCAN": {"on_each_member's_sign": {"agree": 2, "disagree": 0}, "on_each_pair's_order": {"agree": 1, "disagree": 0}, "mean_difference": 0.0, "mean_absolute_difference_as_percent_of_the_mean_size": 0.0, "mean_absolute_difference_in_changes_between_members_as_percent_of_their_mean_size": 0.0}, "PBEsol against r²SCAN": {"on_each_member's_sign": {"agree": 2, "disagree": 0}, "on_each_pair's_order": {"agree": 1, "disagree": 0}, "mean_difference": -0.015, "mean_absolute_difference_as_percent_of_the_mean_size": 0.7, "mean_absolute_difference_in_changes_between_members_as_percent_of_their_mean_size": 1.4}}}, {"quantity": "shift from the substrate's own line, of a surface atom that the species has changed, in eV", "methods_and_checks": ["Plane-wave PAW DFT in VASP 6.6.1, as the difference of total energies with and without a core hole, corrected on a surface for the hole's periodic images. Each functional takes the same structure, which r²SCAN+rVV10 in our DFT code relaxed, mostly from a learned potential's proposal. Each element's binding energies are tied to one measured line, so the functionals' agreement on their size shows little, and it's their changes between members that test them. The runs have a frozen core, and on our test molecules r²SCAN's 2p shifts of Al, Si, P and S were on average 6 to 7% larger than all-electron PySCF's, by up to 0.6 eV, and some metals' were off by as large a share or more. A small shift whose initial- and final-state parts nearly cancel can be off by a larger one. A member with unlike atoms of an element gives the sort that its note names. Unless the quantity names an element, that atom can be of another element from one member to the next, as the one that binds comes first. Outside metals each face has its own zero, its vacuum level, so a change of binding energy between faces includes that of their potentials, and spectra wouldn't show it as it stands. Members can differ in their site and coverage, and their own records have the known errors."], "members": [{"member": "amorphous Al₂O₃ with 7.2 OH per nm²", "note": "1s of surface O bonded to H and Al, and to B of the species; its sort is unchecked against measurements", "r²SCAN": 1.31, "HSE06": 1.33, "PBEsol": 1.32}, {"member": "amorphous HfO₂ with 6.7 OH per nm²", "note": "1s of surface O bonded to H and Hf, and to B of the species; its sort is unchecked against measurements", "r²SCAN": 1.62, "HSE06": 1.62, "PBEsol": 1.49}], "agreement": {"margin": 0.1, "all methods": {"on_each_member's_sign": {"agree": 2, "disagree": 0}, "on_each_pair's_order": {"agree": 1, "disagree": 0}}, "HSE06 against r²SCAN": {"on_each_member's_sign": {"agree": 2, "disagree": 0}, "on_each_pair's_order": {"agree": 1, "disagree": 0}, "mean_difference": 0.01, "mean_absolute_difference_as_percent_of_the_mean_size": 0.7, "mean_absolute_difference_in_changes_between_members_as_percent_of_their_mean_size": 6.5}, "PBEsol against r²SCAN": {"on_each_member's_sign": {"agree": 2, "disagree": 0}, "on_each_pair's_order": {"agree": 1, "disagree": 0}, "mean_difference": -0.06, "mean_absolute_difference_as_percent_of_the_mean_size": 4.8, "mean_absolute_difference_in_changes_between_members_as_percent_of_their_mean_size": 45.2}}}]}